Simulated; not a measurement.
{"formula": "BaMgO2", "space_group": "Cmcm", "property": "point defect", "of": {"defect": "Li on Mg's site"}, "method": {"name": "r²SCAN supercell at one k-point, searched from several starting structures in PBEsol, relaxed in VASP, given its energies by single points in our DFT code, corrected for its size, and set against HSE06's band edges", "program": "VASP 6.6.1 for the supercells' structures, with our DFT code for their energies, our DFT code for the band edges and the permittivity, and pydefect 0.10.1 for the correction", "known_error": "Twenty-four acceptors' levels were 0.26 eV from measured ones on average, and mostly too deep, and localised holes were up to 0.8 eV too deep; formation energies were 0.5 eV off for Schottky and Frenkel pairs, nearly all in halides, and a like calculation of neutral oxygen vacancies was 0.8 eV off. All those tests but the oxygen vacancies' had VASP's energies for the supercells, and not our DFT code's. The cells weren't relaxed again in our DFT code, which would usually change the energies only slightly. A capture's relaxation and emission peak are more sensitive to that."}, "notes": ["Charges from +1 to −1 were calculated, in a supercell of 48 atoms whose images lie 10.0 Å apart. There, at one mean-value k-point, away from Γ, VASP relaxed nine defect structures with PBEsol, and then, with r²SCAN, the best at each charge that the defect held. A relaxation stops, often at its first step in the second functional, once it is predicted to gain under 4 meV more in the first or 8 meV in the second, and that gain is counted. One that runs out of steps may have up to 50 meV left. The size correction (after Kumagai and Oba) uses a static permittivity of 13 to 21 by axis.", "The remaining notes are on the crystal's structure and ground state.", "The gap in r²SCAN is typically 20 to 30% too narrow, by our tests."], "caution": "Some of these results are doubtful; see the notes after them.", "structure": {"cell": {"a": 3.484, "b": 12.075, "c": 5.985}, "sites": [["Ba", "4c", 0, 0.3717, 0.25], ["Mg", "4c", 0, 0.1039, 0.25], ["O", "4a", 0, 0, 0], ["O", "4c", 0, 0.6887, 0.25]], "relaxed_in": "r²SCAN", "starting_structure": "a calculated one from the Open Quantum Materials Database"}, "values": {"host_band_gap_eV": 4.68, "stable_charges": [0, -1], "further_charges_may_be_stable": true, "transition_levels": [{"charges": "0/-1", "above_valence_band_eV": 1.07, "below_conduction_band_eV": 3.61, "kind": "hole localised at the defect"}], "formation_energy_with_fermi_level_at_valence_band_top_eV": {"+1": null, "0": 0.73, "-1": 1.8}, "formation_energy_with_fermi_level_in_mid_gap_eV": -0.54, "growth_for_these_energies": {"favours_the_defect": "most", "chemical_potentials_from_elements_at_0_K_eV": {"Li": -2.42, "Mg": -4.85}, "in_equilibrium_with": ["the phases into which the crystal would decompose, in its place", "O₂ gas at 1000 K and 1 bar", "solid MgO from the Materials Project", "solid Li₂O from the Materials Project"]}, "unpaired_electrons": {"0": 1, "-1": 0}, "capture_of_a_carrier": {"charge_before": 0, "captures": "electron", "zero_phonon_line_eV": 3.61, "relaxation_energy_eV": 0.86, "mean_phonon_energy_meV": 46, "huang_rhys_factor": 18.8, "classical_barrier_to_nonradiative_capture_eV": 2.19, "emission_peak_if_radiative_eV": 2.75, "emission_width_at_300_K_eV": 0.56}}, "ground_state": {"method": "r²SCAN", "program": "our DFT code", "energy_above_hull_meV_per_atom": 72, "magnetic_order": "none"}, "notes_on_the_results": {"notes": ["Aligned by the mean electrostatic potential, HSE06's valence-band top lies 0.77 eV below r²SCAN's, and its conduction-band bottom 0.25 eV above r²SCAN's, whose gap is 3.66 eV with the supercell's settings. Unless it is said below, a deep level stays put while those edges move, so its depth changes by that edge's shift.", "The formation energies and levels are from single points in our DFT code with r²SCAN, at the same k-point, on the structures that VASP relaxed: the perfect cell's and the defect's at charges of +1, 0 and −1, and also as the trapped hole distorts it. The elements' energies are our DFT code's too, as the chemical potentials are. The structures, the spins, the orbitals that decide which states count and the relaxation that follows a capture are VASP's. So are r²SCAN's own gap and band edges above, and the energy by which the perfect crystal traps a carrier, which therefore compares only roughly with the energies here.", "At the level (0/−1) the hole is localised on a single O (one with 4 Ba, 1 Li and 1 Mg neighbours). Its energy is taken from the orbital that it empties, in the distorted cell with that orbital filled, since r²SCAN would spread it out, and moves with the valence-band top from r²SCAN to HSE06. It isn't known whether the defect can turn positive, since no starting structure put a second hole into the first one's distortion.", "At a charge of −1, it has 4 O at 1.93 to 2.21 Å, where Mg had 4 O at 1.95 to 2.02 Å. At a charge of 0 the defect has the localised hole. 74% of its orbital is on one O. The O's bond to Mg, of 1.98 Å, lengthens by 0.04 Å, its bond to Li, of 2.14 Å, lengthens by 0.32 Å, and its 4 bonds to Ba, of 2.73 to 3.02 Å, lengthen by between 0.02 and 0.18 Å.", "At a charge of +1 it or the atoms near it can rearrange, but the best such structure that was found didn't come out stable: it has 4 O at 1.85 to 2.04 Å, where Mg had 4 O at 1.95 to 2.02 Å, and lies 0.4 Å off the site, and 2 O atoms have moved 0.7 to 0.8 Å off their sites, and two O have formed a bond of 1.55 Å.", "These energies put the crystal 72 meV per atom above its competing phases of other formulas, so it is taken as level with them, which narrows the chemical potentials' range or fixes them.", "At a charge of 0 the defect can capture an electron from the conduction-band bottom, which frees 3.61 eV. The atoms then move, by 2.5 amu^½ Å in mass-weighted distance, and give 0.86 eV to phonons, so the emission peaks at 2.75 eV. Of that relaxation, 0.44 eV is the correction for the cell's size, mostly for the ions' polarisation beyond it. The motion and its forces are only those within the cell. By the forces that set off that motion, the phonons' mean energy is 46 meV, and so the Huang–Rhys factor is 19. That makes the band 0.47 eV wide at half its height in the cold, and 0.56 eV at 300 K. The two states' parabolas cross 2.2 eV up, which is the classical barrier to capture without light. Any error in HSE06's gap passes into these energies. Stiff modes rule the phonons' mean energy, so the Huang–Rhys factor is a lower bound. In our tests in GaN, this method's emission peaks were 0.15 to 0.9 eV too low.", "By this method a hole also traps itself in the perfect crystal, by 0.39 eV, so no more than the rest of its depth binds it to the defect.", "O₂ is taken as no richer than at 1000 K and 1 bar, and all else is at 0 K. With the Fermi level less than 2.88 eV below the conduction-band bottom its energy is below zero, so it would form until it had pushed the Fermi level back. No growth is in equilibrium with so unstable a crystal. Its own atoms' chemical potentials are on average 0.07 eV higher than those that are used, and one element's may be many times that, which would shift the formation energies, but not the levels.", "Only the nearest neighbours are listed, so longer bonds may be left out. HSE06 often makes so wide a gap too narrow, by a few tenths of an eV or, in the widest, by over 2 eV, so levels may lie further from one edge or both than is given, and one just inside the true gap may be missed. The edges' error also passes into the formation energies of charged states, and of those with a shallow or localised carrier.", "With two or more holes, this defect may have a lower structure than the search found, since two O atoms can then bond, and not every pair was tried. So the values that this is likeliest to change aren't given, and the others are for the structures that were found.", "The remaining notes are on the crystal's structure and ground state.", "The crystal's relaxation began in space group Pnma with 16 atoms in the primitive cell, and ended within 0.03 Å of the higher symmetry of space group Cmcm.", "Another structure of this formula, one from the Materials Project in space group P3_121, lies 17 meV per atom below the crystal."]}, "run_times": {"this_property": ["Our DFT code, r²SCAN single point (8 atoms, 80 k-points): 7 s on 4 vCPUs (Intel Xeon).", "Our DFT code, HSE06 single point with band energies (8 atoms, 48 k-points, bands at 1 k-point): 15 s on 16 vCPUs (Intel Xeon).", "Our DFT code, r²SCAN single point with band energies (8 atoms, 162 k-points, bands at 4 k-points): 9 s on 4 vCPUs (Intel Xeon).", "Our DFT code, r²SCAN DFPT Γ-point phonons, permittivity and Born charges with their ground state (8 atoms, 80 k-points, further k-points of its own for the field's response): 12 s on 16 vCPUs (AMD EPYC).", "pydefect, finite-size charge corrections, 16 runs: 1 to 3 s each on 4 vCPUs (AMD EPYC), summing to 33 s.", "Our DFT code, r²SCAN single point, 5 runs (48 atoms, 1 k-point): from 12 s to 38 s (spin-polarised) on 4 vCPUs (Intel Xeon), summing to 1.8 min.", "Our DFT code, r²SCAN single point with band energies (8 atoms, 162 k-points, bands at 16 k-points): 13 s on 4 vCPUs (Intel Xeon).", "Its runs, timed or not, include those on the perfect crystal, and any on an element, but not those behind its hull of competing phases."]}}